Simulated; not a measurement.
{"formula": "Li(NH3)I", "space_group": "Cmc2_1", "property": "Seebeck coefficient against doping and temperature", "of": {"carriers": "holes"}, "method": {"name": "Boltzmann equation at a constant relaxation time, on HSE06's bands with spin–orbit coupling, as our own script fitted them to its levels and r²SCAN's", "program": "The DFT code and BoltzTraP2 26.3.1", "known_error": "In our only tests with gaps over 1 eV in r²SCAN, on three oxides and TiCoSb, whose gaps reach 2.2 eV, it fell short of all 14 measured coefficients, typically by a third."}, "notes": ["BoltzTraP2 interpolated the bands from 185 k-points that symmetry leaves distinct, and misses further points near the edges by about 1 meV.", "Each mass is that of one parabolic band with as many holes and the same conductivity or Seebeck coefficient.", "The values without an axis are for grains of all orientations side by side.", "While one sign of carrier conducts, the coefficient depends on how the relaxation time changes with energy, and not on its length. The second set of values has scattering in proportion to the density of states, which in doped crystals missed measurements by more, nearly always falling short, and sometimes had the wrong sign.", "Doping only moves the Fermi level in the static crystal's bands, which is crude at 10²¹ per cm³. Phonon drag and polarons are left out, and whether the crystal can be so doped or so heated isn't calculated.", "The remaining notes are on the crystal's structure and ground state.", "The gap in r²SCAN+rVV10 is typically 20 to 30% too narrow, by our tests.", "With spin–orbit coupling a gap in r²SCAN+rVV10 is usually too narrow, so it needn't be nearer the real one than the gap without."], "caution": "Some of these results are doubtful; see the notes after them.", "values": {"net_doping_per_cm3": [1e+18, 1e+19, 1e+20, 1e+21], "seebeck_coefficient_microvolt_per_K": {"300 K": [600, 403, 216, 79], "600 K": [706, 508, 313, 140], "900 K": [761, 562, 365, 178]}, "seebeck_coefficient_with_scattering_by_density_of_states_microvolt_per_K": {"300 K": [516, 320, 140, 30], "600 K": [628, 430, 237, 77], "900 K": [692, 493, 297, 118]}, "seebeck_coefficient_by_axis_microvolt_per_K": {"a": {"300 K": [599, 402, 214, 69], "600 K": [699, 501, 306, 133], "900 K": [757, 558, 362, 176]}, "b": {"300 K": [593, 397, 222, 145], "600 K": [760, 562, 369, 193], "900 K": [802, 604, 406, 209]}, "c": {"300 K": [604, 408, 225, 91], "600 K": [713, 515, 320, 139], "900 K": [756, 558, 360, 166]}}, "conductivity_over_relaxation_time_1e18_per_ohm_m_s": {"300 K": [0.016, 0.16, 1.5, 10], "600 K": [0.011, 0.11, 1.1, 8.9], "900 K": [0.0087, 0.087, 0.85, 7.5]}, "conductivity_over_relaxation_time_by_axis_1e18_per_ohm_m_s": {"a": {"300 K": [0.036, 0.36, 3.3, 22], "600 K": [0.025, 0.24, 2.4, 19], "900 K": [0.018, 0.18, 1.8, 16]}, "b": {"300 K": [0.0028, 0.027, 0.24, 2.3], "600 K": [0.0025, 0.025, 0.25, 2.6], "900 K": [0.0024, 0.024, 0.24, 2.4]}, "c": {"300 K": [0.0087, 0.086, 0.81, 6.5], "600 K": [0.0066, 0.066, 0.64, 5.6], "900 K": [0.0051, 0.051, 0.51, 4.4]}}, "fermi_level_below_the_valence_band_top_eV": {"300 K": [-0.11, -0.05, 0.01, 0.12], "600 K": [-0.3, -0.18, -0.06, 0.09], "900 K": [-0.51, -0.33, -0.15, 0.05]}, "conductivity_mass_in_electron_masses": {"300 K": [1.8, 1.8, 1.9, 2.7], "600 K": [2.5, 2.5, 2.6, 3.2], "900 K": [3.2, 3.3, 3.3, 3.8]}, "seebeck_mass_in_electron_masses": {"300 K": [2.3, 2.3, 2.4, 2.8], "600 K": [2.6, 2.6, 2.6, 2.8], "900 K": [2.6, 2.6, 2.6, 2.6]}, "highest_power_factor_over_relaxation_time_1e10_W_per_m_K2_s": {"300 K": 7.8, "600 K": 18, "900 K": 24}, "doping_at_that_power_factor_per_cm3": {"300 K": 3e+20, "600 K": 7e+20, "900 K": 1e+21}, "seebeck_coefficient_at_that_power_factor_microvolt_per_K": {"300 K": 147, "600 K": 160, "900 K": 178}, "gap_of_these_bands_eV": 4.95}, "structure": {"cell": {"a": 4.523, "b": 14.207, "c": 5.894}, "sites": [["Li", "4a", 0, 0.1739, 0], ["N", "4a", 0, 0.0726, 0.235], ["H", "4a", 0, 0.1023, 0.3921], ["H", "8b", 0.179, 0.0292, 0.2305], ["I", "4a", 0, 0.3468, 0.2243]], "relaxed_in": "r²SCAN+rVV10", "starting_structure": "a calculated one from the Materials Project"}, "ground_state": {"method": "r²SCAN+rVV10", "program": "dft", "energy_above_hull_meV_per_atom": 0, "magnetic_order": "none"}, "notes_on_the_results": {"notes": ["The bands are r²SCAN's, corrected by a fit to HSE06's own levels at 61 k-points. Near the edges the fit misses a point that is left out of it by about 1 meV, on average.", "The bands have a gap of 4.95 eV, against a gap of 4.49 eV in r²SCAN with spin–orbit coupling.", "Within 0.3 eV of their top, the valence bands have maxima at Γ (one valley), at Γ (one valley, 0.11 eV lower) and at the zone-boundary point k = (0, 1, 0.5) (one valley, 0.20 eV lower). Here k is in the reciprocal axes of the conventional cell. Valleys with a barrier of under 15 meV between them count as one.", "The highest power factor is sought among the dopings of 10¹⁷ to 10²¹ per cm³ that give the coefficient the carriers' own sign, and leave the Fermi level within 0.5 eV of the gap. At 900 K it is still rising at one of those limits.", "The remaining notes are on the crystal's structure and ground state.", "The crystal's relaxation began in space group P2_1 with 12 atoms in the primitive cell, and ended within 0.03 Å of the higher symmetry of space group Cmc2_1."]}, "run_times": {"this_property": ["r²SCAN single point, 2 runs (12 atoms): 11 s (54 k-points) and 39 s (200 k-points) on 4 vCPUs.", "r²SCAN single point with band energies (12 atoms, 54 k-points, bands at 120 k-points): 8 s on 16 vCPUs (AMD EPYC).", "r²SCAN single point with band energies (12 atoms, 54 k-points, bands at 5 k-points): 22 s on 4 vCPUs (Intel Xeon).", "r²SCAN+SOC single point with band energies, 5 runs (12 atoms, 54 k-points): from 7 s (bands at 12 k-points) to 42 s (bands at 94 k-points) on 16 vCPUs, summing to 1.9 min.", "Gaussian-process model of a hybrid's correction to the bands, 3 runs: 1 to 2 s each on 4 vCPUs (AMD EPYC), summing to 5 s.", "HSE06+SOC single point with band energies, 2 runs (12 atoms, 36 k-points, light settings): 2.9 min (bands at 27 k-points) and 3.3 min (bands at 20 k-points) on 16 vCPUs (Intel Xeon).", "BoltzTraP2, band interpolation and Boltzmann transport (12 atoms, 14 bands, 185 irreducible k-points): 7 s on 4 vCPUs (AMD EPYC).", "BoltzTraP2, band interpolation and search for valleys (12 atoms, 14 bands, 185 irreducible k-points): 3 s on 4 vCPUs (AMD EPYC).", "Together these used 2.3 vCPU-hours."]}}